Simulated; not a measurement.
{"formula": "FeAl2", "space_group": "Fddd", "property": "relaxed structure and formation energy", "method": {"name": "r²SCAN", "program": "dft", "known_error": "On alloys and other crystals with few anions or none in our tests, it missed measured formation enthalpies by 0.05 eV per atom and volumes by 1.5% on average. Its competing phases and elements may have used any of our builds. Put on one zero, their energies agreed within 0.13 meV per atom in nine of ten, but about one magnetic run in fifty ended in another state."}, "notes": ["A learned potential took the relaxation's first steps, and DFT finished it. No distortion of lower symmetry was looked for, except any that an order of spins or orbitals brings, so the crystal may be unstable against one.", "In our tests the cohesive energies of 22 transition metals missed by 0.4 eV per atom on average, and a compound carries its elements' errors in proportion.", "The formation energy is relative to ferromagnetic bcc Fe and fcc Al.", "r²SCAN puts the magnetic metals Cr, Fe and Co too low in energy beside many of their compounds, so one that has been made can seem unstable, most of all where that element is among its competing phases. In our tests, the formation energies of CoSb, Co₂P, Zr₂Co, HfCo₂, FeGe, FeSi and Cr₃Si lay about 0.1 to 0.2 eV per atom above measured ones, but those of Pt's alloys with Cr or Fe (CrPt₃, FePt, FePt₃ and Fe₃Pt) lay about as far below.", "In an intermetallic compound, boride, carbide or silicide of a transition metal, the gap in r²SCAN can be too wide as well as too narrow.", "r²SCAN can choose the wrong magnetic order, or give one to a crystal that really has none."], "structure": {"origin_choice": 2, "cell": {"a": 4.653, "b": 7.807, "c": 8.612}, "sites": [["Fe", "8a", 0.125, 0.125, 0.125], ["Al", "16f", 0.125, 0.4511, 0.125]], "relaxed_in": "r²SCAN", "before_relaxation": {"source": "a calculated one from the Alexandria database", "space_group": "Fddd", "origin_choice": 2, "cell": {"a": 4.629, "b": 7.776, "c": 8.584}, "sites": [["Fe", "8a", 0.125, 0.125, 0.125], ["Al", "16f", 0.125, 0.4508, 0.125]]}}, "values": {"formation_energy_eV_per_atom": -0.225, "energy_above_hull_meV_per_atom": 31, "cohesive_energy_eV_per_atom": 4.18, "band_gap_eV": 0.41, "gap_is_direct": false, "least_direct_gap_eV": 0.79, "density_g_per_cm3": 4.66, "volume_Å3_per_atom": 13.03, "magnetic_order": "antiferromagnetic", "kind_of_order_is_decided_in_this_method": true, "net_moment_μB_per_formula_unit": 0.0, "dimensions_of_bonding": 3, "is_polar": false, "nearest_neighbours_Å": {"Fe–Al": 2.52}, "neighbours": {"Fe": "10 Al (4 at 2.52, 2 at 2.55 and 4 at 2.69 Å)", "Al": "5 Fe (2 at 2.52, 1 at 2.55 and 2 at 2.69 Å) and 5 Al (2 at 2.56, 2 at 2.61 and 1 at 2.72 Å)"}, "shortest_distances_of_other_pairs_Å": {"Fe–Fe": 3.13}, "lowest_mixture_of_other_formulas": [{"formula": "Fe3Al4", "space_group": "C2/m", "share_of_atoms": 0.507, "formation_energy_eV_per_atom": -0.251, "structure_is_by_analogy": true}, {"formula": "Fe4Al13", "space_group": "C2/m", "share_of_atoms": 0.493, "formation_energy_eV_per_atom": -0.221, "structure_is_from": "the Materials Project"}], "energy_above_that_mixture_meV_per_atom": 11}, "measured": ["Measured on FeAl2 (P-1): formation enthalpy -81.59 kJ/mol (298 K).", "Measured on FeAl2 (P-1): formation enthalpy -18.9 kcal/mol (298 K)."], "notes_on_the_results": {"notes": ["The hull is built from a list of measured and predicted phases of these elements, in the same method. Most of those were relaxed by a learned potential and then loosely by DFT, which in a few left the potential's cell as it was. Where a further search of such a phase's structure and magnetic order ended lower and lowers the hull, that result counts.", "The crystal lies 31 meV per atom above another structure of this formula, one built by analogy with a form of RuAl₂, in space group I4/mmm. That structure has a formation energy of −0.257 eV per atom and 12.6 Å³ per atom, and is listed with 3 atoms in its primitive cell.", "The relaxed crystal is itself among the listed phases, one built by analogy with a form of RuAl₂.", "The band gap is indirect, from a point near k = (0.43, 0, 0.86) to a point near k = (0, 1, 0.39). The least direct gap lies at a point near k = (0.05, 1, 0.43). Here k is in the reciprocal axes of the conventional cell."]}, "run_times": {"relaxation_and_ground_state": ["The learned potential PET-OMat, first guess at the structure, which DFT may not use (6 atoms): 9 s on 4 vCPUs (Intel Xeon).", "r²SCAN single point, 10 runs (6 atoms): from 4 s (189 k-points, light settings) to 13 s (8×8×8 k-mesh, spin-polarised) on 4 vCPUs (AMD EPYC), summing to 68 s.", "r²SCAN single point, 3 runs (12 atoms, 180 k-points, spin-polarised, light settings): 5 to 6 s each on 16 vCPUs (AMD EPYC), summing to 17 s.", "r²SCAN relaxation, 3 runs (6 atoms): from 6 s (240 k-points, 7 steps) to 14 s (6×6×6 k-mesh, spin-polarised, 7 steps) on 4 vCPUs (AMD EPYC), summing to 28 s.", "r²SCAN relaxation (6 atoms, 8×8×8 k-mesh, spin-polarised, 6 steps): 11 s on 16 vCPUs (AMD EPYC).", "r²SCAN single point with band energies (6 atoms, 8×8×8 k-mesh, bands at 259 k-points, spin-polarised): 9 s on 16 vCPUs (AMD EPYC).", "r²SCAN single point with band energies (6 atoms, 8×8×8 k-mesh, bands at 23 k-points, spin-polarised): 14 s on 4 vCPUs (AMD EPYC).", "Together these used 18 vCPU-minutes."]}}